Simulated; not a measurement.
{"formula": "BiInS3", "space_group": "P2_1/m", "property": "point defect", "of": {"defect": "Co on In's site"}, "method": {"name": "r²SCAN+rVV10 supercell at one k-point, searched from several starting structures in PBEsol, corrected for its size, and set against HSE06's band edges", "program": "VASP 6.6.1, with our DFT code for the band edges and the permittivity, and pydefect 0.10.1 for the correction", "known_error": "Twenty-nine levels of Ti to Cu, nearly all in tetrahedral semiconductors, were 0.2 eV from measured ones on average, but both in gaps of over 3.5 eV were 0.8 too high; formation energies were 0.5 eV off for Schottky and Frenkel pairs, nearly all in halides, and a like calculation of neutral oxygen vacancies was 0.8 eV off."}, "notes": ["Charges from +4 to −2 were calculated, in a supercell of 50 atoms whose images lie 10.2 Å apart. There, at one mean-value k-point, away from Γ, VASP relaxed 35 defect structures with PBEsol, and then, with r²SCAN+rVV10, the best at each charge that the defect held. A relaxation stops, often at its first step in the second functional, once it is predicted to gain under 4 meV more in the first or 8 meV in the second, and that gain is counted. One that runs out of steps may have up to 50 meV left. The size correction (after Kumagai and Oba) uses a static permittivity of 14 to 48 by axis.", "The remaining notes are on the crystal's structure and ground state.", "Without spin–orbit coupling, the gap in r²SCAN+rVV10 of a compound of Pb, Bi or Po can be far wider than the real one, as it is in PbTe and Bi₂Te₃.", "With spin–orbit coupling a gap in r²SCAN+rVV10 is usually too narrow, so it needn't be nearer the real one than the gap without."], "caution": "Some of these results are doubtful; see the notes after them.", "values": {"host_band_gap_eV": 1.97, "stable_charges": [3, 2, 0, -1, -2], "transition_levels": [{"charges": "+3/+2", "above_valence_band_eV": 0.14, "below_conduction_band_eV": 1.83}, {"charges": "+2/0", "above_valence_band_eV": 0.4, "below_conduction_band_eV": 1.57}, {"charges": "0/-1", "above_valence_band_eV": 1.04, "below_conduction_band_eV": 0.93}, {"charges": "-1/-2", "above_valence_band_eV": 1.81, "below_conduction_band_eV": 0.16}], "formation_energy_with_fermi_level_at_valence_band_top_eV": {"+3": 0.07, "+2": 0.21, "+1": 1.22, "0": 1.0, "-1": 2.04, "-2": 3.85}, "formation_energy_with_fermi_level_in_mid_gap_eV": 1.0, "growth_for_these_energies": {"favours_the_defect": "most", "chemical_potentials_from_elements_at_0_K_eV": {"Co": -0.89, "In": -1.48}, "in_equilibrium_with": ["the phases into which the crystal would decompose, in its place", "solid Bi₂S₃ from the Materials Project", "solid Bi₃In₅S₁₂ from the Materials Project", "solid CoS₂ from the Materials Project", "solid Co₃S₄ from the Materials Project"]}, "unpaired_electrons": {"+3": 1, "+2": 0, "0": 0, "-1": 3, "-2": 2}, "capture_of_a_carrier": {"charge_before": -2, "captures": "hole", "zero_phonon_line_eV": 1.81, "relaxation_energy_eV": 0.21, "mean_phonon_energy_meV": null, "huang_rhys_factor": null, "classical_barrier_to_nonradiative_capture_eV": null, "emission_peak_if_radiative_eV": 1.6, "emission_width_at_300_K_eV": 0.24}}, "structure": {"cell": {"a": 6.535, "b": 3.887, "c": 9.791, "beta": 92.66}, "sites": [["Bi", "2e", 0.1092, 0.25, 0.3512], ["In", "2e", 0.7436, 0.25, 0.9946], ["S", "2e", 0.0713, 0.25, 0.851], ["S", "2e", 0.4269, 0.25, 0.1474], ["S", "2e", 0.748, 0.25, 0.4799]], "relaxed_in": "r²SCAN+rVV10", "starting_structure": "a calculated one from the Materials Project"}, "ground_state": {"method": "r²SCAN+rVV10", "program": "our DFT code", "energy_above_hull_meV_per_atom": 29, "magnetic_order": "none"}, "notes_on_the_results": {"notes": ["Aligned by the mean electrostatic potential, HSE06's valence-band top lies 0.27 eV below r²SCAN+rVV10's, and its conduction-band bottom 0.12 eV above r²SCAN+rVV10's, whose gap is 1.58 eV with the supercell's settings. These values leave out spin–orbit coupling, which narrows the ground state's gap by 0.50 eV. Unless it is said below, a deep level stays put while those edges move, so its depth changes by that edge's shift.", "The level (+2/0) takes more than one electron at once (negative U), and there the charge +1 lies 0.61 eV higher.", "At a charge of 0, it has 6 S at 2.32 to 2.41 Å, where In had 6 S at 2.61 to 2.71 Å. At a charge of −1, with three unpaired electrons and 88% of the atoms' spin on one Co, it has 6 S at 2.45 to 2.71 Å, where In had 6 S at 2.61 to 2.71 Å. At a charge of +2, it has 6 S at 2.25 to 2.38 Å, where In had 6 S at 2.61 to 2.71 Å, and 2 S atoms have moved 0.9 to 1.0 Å off their sites, and two S have formed a bond of 2.04 Å. At a charge of −2, with two unpaired electrons and 86% of the atoms' spin on one Co, it has 6 S at 2.46 to 2.63 Å, where In had 6 S at 2.61 to 2.71 Å. At a charge of +3, with one unpaired electron and 64% of the atoms' spin on one Co, it has 6 S at 2.25 to 2.39 Å, where In had 6 S at 2.61 to 2.71 Å, and 2 S atoms have moved 1.0 Å off their sites, and two S have formed a bond of 2.02 Å.", "These energies put the crystal 23 meV per atom above its competing phases of other formulas, which is within the functional's error, so it is taken as level with them, which narrows the chemical potentials' range or fixes them.", "At a charge of −2 the defect can capture a hole from the valence-band top, which frees 1.81 eV. The atoms then move, by 2.0 amu^½ Å in mass-weighted distance, and give 0.21 eV to phonons, so the emission peaks at 1.60 eV. Of that relaxation, 0.13 eV is the correction for the cell's size, mostly for the ions' polarisation beyond it. The motion and its forces are only those within the cell. They relax too little within the cell for the phonons' energy to be told from noise, but by a classical estimate the band is 0.24 eV wide at half its height at 300 K. As it came, that energy is 21 meV, for a Huang–Rhys factor of 9.8, which is only for information. The two states' parabolas cross 3.1 eV up, which is the classical barrier to capture without light. Any error in HSE06's gap passes into these energies. This isn't the light of a transition within Co's own d or f shells, which wasn't calculated. With so little relaxation the barrier can't be told from noise either. In our tests in GaN, this method's emission peaks were 0.15 to 0.9 eV too low.", "Where Co has a partly filled d or f shell, its levels are less sure, since r²SCAN misplaces such a shell. That near the valence-band top, and at so high a charge, (+3/+2) may not lie in the gap at all, given the error of the correction for the cell's size. That near the conduction-band bottom, and at so high a charge, (−1/−2) may not lie in the gap at all, given the error of the correction for the cell's size.", "With the Fermi level less than 0.04 eV below the conduction-band bottom its energy is below zero, so it would form until it had pushed the Fermi level back.", "The level (+3/+2) lies inside r²SCAN's own valence band, and would leave the gap if it moved with that edge to HSE06's. An electron that might trap itself beside it wasn't sought. Only the nearest neighbours are listed, so longer bonds may be left out.", "The remaining notes are on the crystal's structure and ground state.", "The crystal lies 29 meV per atom above another structure of this formula, one built by analogy with a form of InSbS₃, in space group Pnma."]}, "run_times": {"this_property": ["Our DFT code, r²SCAN single point, 2 runs (10 atoms): 7 s (36 k-points) and 39 s (150 k-points) on 4 vCPUs.", "Our DFT code, r²SCAN single point with band energies (10 atoms, 36 k-points, bands at 102 k-points): 7 s on 16 vCPUs (Intel Xeon).", "Our DFT code, r²SCAN single point with band energies, 4 runs (10 atoms): from 8 s (72 k-points, bands at 4 k-points) to 15 s (36 k-points, bands at 46 k-points) on 4 vCPUs (Intel Xeon), summing to 48 s.", "Our DFT code, HSE06 single point with band energies (10 atoms, 36 k-points, bands at 5 k-points): 73 s on 16 vCPUs (AMD EPYC).", "Our DFT code, r²SCAN DFPT Γ-point phonons, permittivity and Born charges with their ground state (10 atoms, 60 k-points, further k-points of its own for the field's response): 84 s on 4 vCPUs (AMD EPYC 9R45).", "pydefect, finite-size charge corrections, 44 runs: 2 to 3 s each on 4 vCPUs (AMD EPYC), summing to 1.9 min.", "Its runs, timed or not, include those on the perfect crystal, and any on an element, but not those behind its hull of competing phases."]}}